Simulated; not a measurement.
{"formula": "K2TaSbO6", "space_group": "Fm-3m", "property": "refractive index and optical absorption", "method": {"name": "r²SCAN by independent particles, moved to HSE06's gap, without excitons, local fields, phonons or spin–orbit coupling", "program": "dft", "known_error": "In our tests on 54 crystals with direct gaps over 1.2 eV, it missed the refractive index measured below the gap by 3% on average, while Abbe numbers were about a quarter too high, and absorption near the edge was often only half the measured."}, "notes": ["If p, d or f levels of Sb form a band edge, spin–orbit coupling mixes them, which can brighten a weak or forbidden transition, though not one that parity forbids.", "The onsets share the error of HSE06's gap. In our tests on 35 oxides of early transition metals to which it gave over 4 eV, HSE06's gap was always wider than the measured one, mostly an edge of absorption, by 1.0 eV on average.", "The remaining notes are on the crystal's structure and ground state.", "In a wide-gap oxide of Ti, V, Nb, Ta, Mo or W, the gap in r²SCAN is typically 0 to 15% below the measured edge of absorption, by our tests."], "values": {"refractive_index_at_long_wavelengths": 1.97, "electronic_permittivity": 3.88, "refractive_index_at_589_nm": 2.01, "abbe_number": 35, "onset_of_direct_absorption_at_1_per_μm_eV": 5.59, "onset_above_band_gap_eV": 1.15, "onset_of_direct_absorption_at_10_per_μm_eV": 5.79, "direct_absorption_at_589_nm_per_μm": 0, "efficiency_of_an_ideal_solar_cell_0.5_μm_thick_by_direct_absorption_percent": 0.0}, "structure": {"cell": {"a": 7.947}, "sites": [["K", "8c", 0.25, 0.25, 0.25], ["Ta", "4a", 0, 0, 0], ["Sb", "4b", 0.5, 0.5, 0.5], ["O", "24e", 0.2499, 0, 0]], "relaxed_in": "r²SCAN", "starting_structure": "a calculated one from the Alexandria database"}, "ground_state": {"method": "r²SCAN", "program": "dft", "energy_above_hull_meV_per_atom": 13, "magnetic_order": "none"}, "notes_on_the_results": {"notes": ["Every transition is moved up by 1.08 eV, which makes the least direct gap 4.48 eV, as in HSE06. The band gap in HSE06 is 4.44 eV, and without phonons nothing is absorbed between the two.", "The transition across r²SCAN's least direct gap, at X, is forbidden or nearly so: its Kane energy 2|p|²/m is under 0.01 eV. The first transition at that point whose mean Kane energy is 1 eV or more lies 1.12 eV higher.", "Direct absorption that is under 1 per μm, but can still matter in a thick piece, begins at the least direct gap of 4.48 eV.", "Up to 11 eV, the mean ε₂, smoothed by 0.1 eV, has a peak of 10 at 6.7 eV."]}, "run_times": {"this_property": ["HSE06 single point (10 atoms, 4×4×4 k-mesh): 14 s on 16 vCPUs (Intel Xeon).", "r²SCAN single point with independent-particle optics (10 atoms, 5×5×5 k-mesh, 75 bands, k·p interpolation between the k-points): 44 s on 4 vCPUs (Intel Xeon).", "r²SCAN single point with independent-particle optics (10 atoms, 5×5×5 k-mesh, 1 k-point for the optics, 21 empty bands): 10 s on 4 vCPUs (Intel Xeon).", "Together these used 7.3 vCPU-minutes."]}}